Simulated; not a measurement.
{"material": "GaN with Be on 12.5% of the cation sites and Hf on 12.5% of the cation sites, stress-free", "wanted": "its permittivity, stiffness and piezoelectric constants", "series": ["GaN with 6 X on cation sites and 6 Hf on cation sites, in a cell of 48 formula units, stress-free: the element X changes", "GaN with 6 Be on cation sites and 6 X on cation sites, in a cell of 48 formula units, stress-free: the element X changes", "GaN with n Be on cation sites and n Hf on cation sites, in a cell of 48 formula units, stress-free: the number n changes"], "method": "Plane-wave PAW DFT in our DFT code, at 0 K, in a neutral periodic cell of 48 formula units, Ga36Be6Hf6N48, with a smooth cutoff centred at 570 eV (510 in HSE06). Structures were searched with the learned potential PET-MAD, and relaxed on the forces of r²SCAN+rVV10. The cations are in one fixed quasi-random arrangement. The cell's a and c are relaxed, and it keeps its hexagonal shape. Values in r²SCAN, PBEsol, LDA and HSE06 are each relaxed again in that functional, on its own lattice. Gaps are between the last filled and the first empty level on four k-points that include Γ, after a search for lower electronic states. Optical permittivities and Born charges are by perturbation theory, on k-points that our DFT code refines. The ions' harmonic response, the stiffness and the Berry phases are by finite differences on a shifted 2×2×2 k-mesh, and in HSE06 on those four points.", "definitions": "Permittivities are relative and at fixed strain, stiffnesses are at fixed field, and piezoelectric constants are the proper ones. All are those of one domain, with no part from moving walls, hopping defects or a change of phase. Axis 3 is c, from a cation to the anion that it bonds along c, and the tensors are averaged about it. d33f = e33/C33 and e31f = e31 − e33·C13/C33 are a clamped film's, kt² = e33²/(e33² + ε₀·ε33·C33), and the sound speed is the longitudinal one at open circuit. The effective polar frequency is that at which one vibration with all the Born charges' strength would give the ions' part of the permittivity. The shifts are means along axis 3, for a field or a strain along it, and linearity is tested only there. Coordinations are Hoppe's effective ones.", "known_errors": ["Mean errors of r²SCAN+rVV10 against measurements at room temperature, with marks that were set beforehand: undoped wurtzites' stiffness, 5% on 15 values (mark 10%); undoped wurtzites' piezoelectric constants, 17% on 6 values (mark 20%); undoped wurtzites' static permittivity, 8% on 5 values (mark 15%); d33 in wurtzite alloys other than AlScN, 57% on 4 values (mark 30%), which misses; their gain in d33, 37% on 6 changes with doping (mark 50%); wurtzites' optical permittivity, 12% on 11 values (mark 10%) and 37% on 5 changes with doping (mark 50%), which misses.", "For GaN alone, the sizes were off by these amounts: static permittivity +0 to +1% (2 values); stiffness −2 to +5% (5 values); optical permittivity +1% (1 value).", "Most alloys' measured values are films' or resonators', and laboratories differ by up to about half, so that error may not all be the method's. Strained films, GaN's piezoelectric constants and hosts other than AlN, GaN and ZnO weren't checked against measurements.", "Against denser k-meshes, in three alloys, the semilocal permittivities, stiffnesses and e33 moved by 0.2% at most, and the shears' e by under 2%.", "In 8 polar cells VASP, along our DFT code's patterns of shifts, differed on average by 12.6% in the ions' part of ε33, 1.2% in e33 and 0.3% in C33.", "In 12 nitride alloys, the standard deviation between two or three quasi-random arrangements was 0 to 8% in e33, 1 to 12% in d33f and 0 to 5% in ε33."], "phases": {"wurtzite": {"static_permittivity_33": {"r²SCAN+rVV10": 13.54, "r²SCAN": 13.57, "PBEsol": 14.45, "LDA": 14.09, "HSE06": 13.53}, "static_permittivity_11": {"r²SCAN+rVV10": 10.55, "r²SCAN": 10.63, "PBEsol": 11.1, "LDA": 10.74, "HSE06": 10.35}, "optical_permittivity_33": {"r²SCAN+rVV10": 5.86, "r²SCAN": 5.84, "PBEsol": 6.41, "LDA": 6.27, "HSE06": 5.5}, "optical_permittivity_11": {"r²SCAN+rVV10": 5.64, "r²SCAN": 5.62, "PBEsol": 6.14, "LDA": 6.02, "HSE06": 5.32}, "e33_C_per_m2": {"r²SCAN+rVV10": 1.77, "r²SCAN": 1.66, "PBEsol": 1.83, "LDA": 1.96, "HSE06": 1.8}, "e31_C_per_m2": {"r²SCAN+rVV10": -0.58, "r²SCAN": -0.53, "PBEsol": -0.59, "LDA": -0.65, "HSE06": -0.56}, "e15_C_per_m2": {"r²SCAN+rVV10": -0.23, "r²SCAN": -0.19, "PBEsol": -0.23, "LDA": -0.25, "HSE06": -0.2}, "d33_pm_per_V": {"r²SCAN+rVV10": 9.0, "r²SCAN": 8.4, "PBEsol": 10.1, "LDA": 10.3, "HSE06": 9.2}, "d31_pm_per_V": {"r²SCAN+rVV10": -3.6, "r²SCAN": -3.3, "PBEsol": -4.1, "LDA": -4.2, "HSE06": -3.6}, "d15_pm_per_V": {"r²SCAN+rVV10": -2.5, "r²SCAN": -2.2, "PBEsol": -2.7, "LDA": -2.9, "HSE06": -2.2}, "d33f_pm_per_V": {"r²SCAN+rVV10": 6.0, "r²SCAN": 5.71, "PBEsol": 6.69, "LDA": 6.71, "HSE06": 6.21}, "e31f_C_per_m2": {"r²SCAN+rVV10": -1.3, "r²SCAN": -1.2, "PBEsol": -1.37, "LDA": -1.49, "HSE06": -1.3}, "thickness_coupling_kt2_percent": {"r²SCAN+rVV10": 8.1, "r²SCAN": 7.3, "PBEsol": 8.7, "LDA": 9.5, "HSE06": 8.5}, "C33_GPa": {"r²SCAN+rVV10": 294, "r²SCAN": 291, "PBEsol": 274, "LDA": 292, "HSE06": 290}, "C11_GPa": {"r²SCAN+rVV10": 323, "r²SCAN": 320, "PBEsol": 305, "LDA": 324, "HSE06": 324}, "C12_GPa": {"r²SCAN+rVV10": 137, "r²SCAN": 132, "PBEsol": 130, "LDA": 140, "HSE06": 134}, "C13_GPa": {"r²SCAN+rVV10": 121, "r²SCAN": 117, "PBEsol": 116, "LDA": 125, "HSE06": 119}, "C44_GPa": {"r²SCAN+rVV10": 89, "r²SCAN": 90, "PBEsol": 83, "LDA": 87, "HSE06": 92}, "sound_speed_along_c_km_per_s": {"r²SCAN+rVV10": 6.96, "r²SCAN": 6.92, "PBEsol": 6.76, "LDA": 6.91, "HSE06": 6.94}, "gap_eV": {"r²SCAN+rVV10": 2.37, "r²SCAN": 2.37, "PBEsol": 1.91, "LDA": 2.09, "HSE06": 3.16}, "lattice_constants_A": {"r²SCAN+rVV10": [3.196, 5.102], "r²SCAN": [3.202, 5.115], "PBEsol": [3.199, 5.108], "LDA": [3.17, 5.062], "HSE06": [3.205, 5.102]}, "what_explains_them_in_r²SCAN+rVV10": {"c_over_a": 1.597, "mean_u": 0.3818, "least_and_most_buckling_of_a_column_A": [0.5, 0.77], "volume_per_cation_site_A3": 22.56, "density_g_per_cm3": 6.605, "by_element": {"Ga": {"coordination": 4.0, "bond_A": 1.948, "bader_charge_e": 1.65, "born_charge_11_33_e": [2.67, 2.8], "shift_against_N_pm_per_MV_per_cm": 0.27, "shift_against_N_pm_per_percent_of_strain": 0.87}, "Hf": {"coordination": 4.0, "bond_A": 2.034, "bader_charge_e": 2.33, "born_charge_11_33_e": [3.52, 4.25], "shift_against_N_pm_per_MV_per_cm": 0.59, "shift_against_N_pm_per_percent_of_strain": 3.48}, "Be": {"coordination": 3.9, "bond_A": 1.823, "bader_charge_e": 1.73, "born_charge_11_33_e": [1.87, 1.92], "shift_against_N_pm_per_MV_per_cm": 0.27, "shift_against_N_pm_per_percent_of_strain": -0.1}, "N": {"coordination": 3.9, "bond_A": 1.94, "bader_charge_e": -1.75, "born_charge_11_33_e": [-2.67, -2.87]}}, "largest_shear_stress_that_the_held_shape_leaves_GPa": 0.3, "effective_polar_frequency_11_33_per_cm": [538, 460], "ions'_part_of_the_permittivity_33": {"linear": 7.68, "between fields of ±1 MV/cm": 7.69}, "with_the_ions_clamped": {"e33_C_per_m2": -0.84, "C33_GPa": 436}, "ions'_part_of_e33_C_per_m2": {"linear": 2.61, "between strains of ±0.5%": 2.6}}, "second_code": {"method": "VASP 6.6.1, in r²SCAN+rVV10 at 600 eV on a shifted 2×2×2 k-mesh, from its own forces, stresses and Berry phases at our DFT code's structure, with the ions free only along our DFT code's patterns of shifts", "ions'_part_of_the_permittivity_33": {"our DFT code": 7.68, "VASP": 7.61}, "e33_C_per_m2": {"our DFT code": 1.77, "VASP": 1.81}, "C33_GPa": {"our DFT code": 294, "VASP": 292}}}}, "changes": {"from": "GaN, stress-free", "the wurtzite phase's static permittivity along c": {"r²SCAN+rVV10": 3.0, "r²SCAN": 2.94, "PBEsol": 3.26, "LDA": 3.39, "HSE06": 3.25, "methods_agree_on_the_sign": "yes"}, "the wurtzite phase's e33, in C/m²": {"r²SCAN+rVV10": 0.98, "r²SCAN": 0.93, "PBEsol": 1.08, "LDA": 1.15, "HSE06": 1.03, "methods_agree_on_the_sign": "yes"}, "the wurtzite phase's d33 with its plane clamped, in pm/V": {"r²SCAN+rVV10": 4.04, "r²SCAN": 3.89, "PBEsol": 4.73, "LDA": 4.73, "HSE06": 4.29, "methods_agree_on_the_sign": "yes"}, "the wurtzite phase's thickness coupling kt², in %": {"r²SCAN+rVV10": 6.5, "r²SCAN": 5.9, "PBEsol": 7.2, "LDA": 7.8, "HSE06": 6.9, "methods_agree_on_the_sign": "yes"}, "the wurtzite phase's C33, in GPa": {"r²SCAN+rVV10": -110, "r²SCAN": -108, "PBEsol": -108, "LDA": -117, "HSE06": -111, "methods_agree_on_the_sign": "yes"}}, "r²SCAN+rVV10_structure_of_the_wurtzite_phase": {"cell_A": [[9.587, 0.0, 0.0], [0.0, 11.07, 0.0], [0.0, 0.0, 10.205]], "fractional_positions": {"Ga": "0.9984 0.0020 0.9978; 0.1702 0.2414 0.9958; 0.0046 0.1617 0.2523; 0.1697 0.4088 0.2500; 0.0025 0.9978 0.5013; 0.1724 0.2375 0.5075; 0.0061 0.1663 0.7493; 0.1746 0.4110 0.7525; 0.0019 0.4964 0.9961; 0.0036 0.6727 0.2556; 0.1716 0.9263 0.2535; 0.0006 0.4990 0.5061; 0.1681 0.7618 0.5170; 0.9975 0.6644 0.7455; 0.1784 0.9320 0.7458; 0.3330 0.1604 0.2527; 0.4974 0.4029 0.2515; 0.4958 0.2382 0.5189; 0.3380 0.4978 0.9876; 0.5027 0.7680 0.9862; 0.4949 0.9314 0.2480; 0.4947 0.7653 0.5136; 0.4902 0.9276 0.7551; 0.8324 0.2391 0.9959; 0.6628 0.1576 0.2492; 0.6615 0.9979 0.4997; 0.8328 0.2440 0.5044; 0.6656 0.1623 0.7483; 0.8292 0.4139 0.7533; 0.6619 0.5015 0.9883; 0.8306 0.7564 0.9952; 0.8324 0.9243 0.2470; 0.6657 0.4964 0.5141; 0.8338 0.7538 0.5055; 0.6569 0.6661 0.7506; 0.8298 0.9192 0.7554", "Hf": "0.1673 0.7569 0.9697; 0.4972 0.2381 0.9729; 0.3283 0.6694 0.2410; 0.3369 0.4992 0.5122; 0.8353 0.4121 0.2445; 0.6659 0.6718 0.2494", "Be": "0.3351 0.0051 0.9968; 0.3357 0.0055 0.5069; 0.3292 0.1607 0.7498; 0.5009 0.4149 0.7557; 0.3417 0.6659 0.7550; 0.6640 0.9969 0.9998", "N": "0.0018 0.9998 0.1896; 0.1669 0.2470 0.1889; 0.0002 0.1656 0.4414; 0.1631 0.4108 0.4418; 0.9986 0.9988 0.6906; 0.1770 0.2449 0.6948; 0.0002 0.1675 0.9390; 0.1682 0.4139 0.9428; 0.0102 0.5054 0.1904; 0.1579 0.7585 0.1783; 0.0040 0.6683 0.4462; 0.1756 0.9221 0.4448; 0.0005 0.4958 0.6941; 0.1758 0.7478 0.7103; 0.9874 0.6605 0.9370; 0.1745 0.9340 0.9381; 0.3305 0.0026 0.1750; 0.4997 0.2440 0.1821; 0.3359 0.1577 0.4417; 0.5073 0.4080 0.4414; 0.3360 0.0141 0.6775; 0.4939 0.2543 0.7104; 0.3222 0.1515 0.9277; 0.5018 0.4195 0.9291; 0.3362 0.4912 0.1886; 0.4979 0.7615 0.1841; 0.3311 0.6741 0.4415; 0.4899 0.9240 0.4397; 0.3419 0.5054 0.7065; 0.4875 0.7498 0.7002; 0.3458 0.6653 0.9389; 0.4988 0.9336 0.9452; 0.6661 0.9976 0.1791; 0.8338 0.2383 0.1892; 0.6653 0.1660 0.4409; 0.8327 0.4168 0.4439; 0.6655 0.9974 0.6871; 0.8346 0.2486 0.6924; 0.6774 0.1472 0.9392; 0.8315 0.4124 0.9487; 0.6570 0.4968 0.1858; 0.8418 0.7537 0.1891; 0.6621 0.6665 0.4487; 0.8324 0.9164 0.4378; 0.6576 0.4948 0.7007; 0.8295 0.7491 0.6931; 0.6654 0.6702 0.9450; 0.8264 0.9209 0.9449"}}, "run_times": ["one phase's search with PET-MAD, and its r²SCAN+rVV10 relaxations in our DFT code, 2 runs (96 atoms): 294 to 344 s each on 8 vCPUs (Intel Xeon).", "r²SCAN+rVV10 relaxations and responses to fields and strains, for 1 phase, in our DFT code (96 atoms): 2,411 s on 16 vCPUs (AMD EPYC).", "the phases relaxed again in r²SCAN, in our DFT code, with steps from PET-MAD (96 atoms): 66 s on 8 vCPUs (Intel Xeon).", "r²SCAN relaxations and responses to fields and strains, for 1 phase, in our DFT code (96 atoms): 2,203 s on 16 vCPUs (Intel Xeon).", "the phases relaxed again in PBEsol, in our DFT code, with steps from PET-MAD (96 atoms): 38 s on 8 vCPUs (AMD EPYC).", "PBEsol relaxations and responses to fields and strains, for 1 phase, in our DFT code (96 atoms): 1,759 s on 16 vCPUs (Intel Xeon).", "the phases relaxed again in LDA, in our DFT code, with steps from PET-MAD (96 atoms): 48 s on 8 vCPUs (Intel Xeon).", "LDA relaxations and responses to fields and strains, for 1 phase, in our DFT code (96 atoms): 1,649 s on 16 vCPUs (Intel Xeon 6975P-C).", "HSE06 relaxations and responses to fields and strains, for 1 phase, in our DFT code (96 atoms): 11,083 s on 16 vCPUs (Intel Xeon)."]}